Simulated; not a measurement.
{"formula": "K(F2)2(HF2)", "space_group": "C2/m", "property": "spin–orbit splittings at the band edges", "method": {"name": "r²SCAN with spin–orbit coupling", "program": "dft", "known_error": "In our tests on 11 semiconductors with no atom heavier than tellurium, r²SCAN's split-off energies were typically 5% under the measured ones (in Carrier and Wei, arXiv:cond-mat/0403409), while its gaps are usually too narrow, and its spin splittings have had only one test against measurement (Sakano et al., arXiv:1205.3005)."}, "notes": ["The bands, and so the gap, were made self-consistent with spin–orbit coupling, with no atom moved.", "The crystal has an inversion, which with time reversal keeps every level twofold, so no band's spins are split.", "Coordinates of k are in the reciprocal axes of the conventional cell.", "The remaining notes are on the crystal's structure and ground state.", "The gap of a halide in r²SCAN is typically 25 to 35% too narrow, by our tests."], "caution": "The crystal's structure or ground state is in some doubt; see the notes after the results.", "values": {"r²SCAN_gap_without_the_coupling_eV": 3.17, "r²SCAN_gap_with_the_coupling_eV": 3.17, "valence_top_at": "zone-boundary point k = (0, 0, 0.5)", "conduction_bottom_at": "zone-boundary point k = (1, 0, 0)", "valence_spin_splitting_meV": 0, "valence_spin_splitting_coefficient_α_eV_Å": 0, "conduction_spin_splitting_meV": 0, "conduction_spin_splitting_coefficient_α_eV_Å": 0}, "structure": {"cell": {"a": 11.621, "b": 4.098, "c": 5.482, "beta": 112.45}, "sites": [["K", "2a", 0, 0, 0], ["H", "2d", 0, 0.5, 0.5], ["F", "4i", 0.1865, 0, 0.698], ["F", "4i", 0.3102, 0, 0.6984], ["F", "4i", 0.4959, 0, 0.2896]], "relaxed_in": "r²SCAN", "starting_structure": "a calculated one from the Alexandria database"}, "ground_state": {"method": "r²SCAN", "program": "dft", "energy_above_hull_meV_per_atom": 27, "magnetic_order": "none"}, "notes_on_the_results": {"notes": ["Without the coupling, neither edge is a threefold level that lies clear of the other bands, so no split-off energy is given.", "The remaining notes are on the crystal's structure and ground state.", "Another structure of this formula, one from Alexandria in space group P-1, lies 7 meV per atom below the crystal."]}, "run_times": {"this_property": ["r²SCAN+SOC single point with band energies (8 atoms, 100 k-points, with a search for the band edges over many further k-points): 6 s on 16 vCPUs (Intel Xeon)."]}}